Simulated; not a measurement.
{"formula": "Ta7Fe6", "space_group": "R-3m", "property": "altermagnetism and spin splitting", "method": {"name": "r²SCAN", "program": "dft", "known_error": "Its classing of a given order agreed with a second analysis for all 137 antiferromagnets in our tests, so it is as sure as the calculated order and structure."}, "notes": ["The values leave out spin–orbit coupling.", "The remaining notes are on the crystal's structure and ground state.", "r²SCAN can give a metal moments that are too large, or that the real one lacks, and can choose the wrong order."], "values": {"is_altermagnet": false, "largest_spin_moment_within_a_sphere_μB": 2.29}, "structure": {"cell": {"a": 4.928, "c": 27.499}, "sites": [["Ta", "3a", 0, 0, 0], ["Ta", "6c", 0, 0, 0.1667], ["Ta", "6c", 0, 0, 0.3491], ["Ta", "6c", 0, 0, 0.4526], ["Fe", "18h", 0.1642, 0.8358, 0.7443]], "relaxed_in": "r²SCAN", "starting_structure": "a calculated one from the Materials Project"}, "ground_state": {"method": "r²SCAN", "program": "dft", "energy_above_hull_meV_per_atom": 0, "magnetic_order": "antiferromagnetic"}, "notes_on_the_results": {"notes": ["In the calculated order, spins are parallel out to 4.27 Å, and opposed in all of the Fe–Fe pairs at 4.50 Å and in all at 4.90 Å. The real crystal's pattern can be another.", "It isn't an altermagnet, since an inversion takes one spin's atoms to the other's, which makes the two spins' bands the same at every k-point. None of the orders that were searched is one."]}}